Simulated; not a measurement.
{"formula": "BaPt2Ge2", "space_group": "Cmcm", "property": "orbital make-up of the electronic states", "method": {"name": "r²SCAN, with Löwdin's projections of the states", "program": "our DFT code", "known_error": "In our tests on 61 crystals, our DFT code and VASP agreed within 0.05 eV on a centre and 1 point on a share nine times in ten, but another choice of orbitals often changes a share by 10 to 60% of itself, and typically moves a centre by 0.1 eV, or by 0.3 for an early metal's d and 0.7 for a metal's p."}, "notes": ["Our DFT code projects the states on free atoms' orbitals, made orthogonal by Löwdin's method, and our own script averages over energy, so counts and shares are approximate.", "A shell's centre is the mean energy of the middle 80% of its filled states, over all its element's atoms, and its marks are the means around their 10% and 90% points. Its count includes its share of the bonds, so a formally empty shell has one too.", "Energies are from the Fermi level, and states are counted down to −12 eV, or −17 for Ba 5p, Ge 4s and Ge 4p. A shell may have gaps between its marks, so its centre is a mean and needn't be a level. Weight in a distant band can pull a mark far out, and the centre too.", "Densities of states are of both spins, and are converged to about 5%, except beside narrow peaks and in dips. Those at the Fermi level are averaged over about 0.1 eV, so beside a steep edge they take in its tail.", "The rest of the states lies in shells that aren't named, such as most elements' outer s, or in no orbital, as between the atoms. Most metals' empty p shells aren't projected on, so their neighbours' counts and shares take in part of that weight.", "The empty d shell of Ba is projected on for the shares, and not for the counts.", "The d shell of Ba is wide enough to take in part of the neighbours' states, so its weight at the Fermi level can be too high.", "These states are calculated without spin–orbit coupling, which would split Ba 5p and Pt 5d."], "values": {"filled_shells": {"Ba 5p": {"electrons_per_atom": 6.0, "centre_eV": -13.84, "lower_mark_eV": -14.0, "upper_mark_eV": -13.3}, "Pt 5d": {"electrons_per_atom": 9.0, "centre_eV": -3.7, "lower_mark_eV": -5.8, "upper_mark_eV": -1.9}, "Ge 4s": {"electrons_per_atom": 1.6, "centre_eV": -8.59, "lower_mark_eV": -10.8, "upper_mark_eV": -2.1}, "Ge 4p": {"electrons_per_atom": 3.0, "centre_eV": -3.35, "lower_mark_eV": -6.8, "upper_mark_eV": -0.6}}, "states_at_the_fermi_level_per_eV_per_atom": 0.27, "mean_states_per_eV_per_atom_in_ranges_from_the_fermi_level": {"−1.5 to 0 eV": 0.44, "−0.3 to 0 eV": 0.32, "0 to 0.3 eV": 0.24, "0 to 1.5 eV": 0.37}, "shares_at_the_fermi_level_percent": {"Ge 4p": 44, "Pt 5d": 25, "Ba 5d": 14, "Ge 4s": 7, "the rest": 10}, "states_at_the_fermi_level_per_eV_per_atom_of_its_element": {"Ba 5d": 0.19, "Pt 5d": 0.17, "Ge 4s": 0.048, "Ge 4p": 0.29}}, "structure": {"cell": {"a": 7.088, "b": 5.69, "c": 11.48}, "sites": [["Ba", "4c", 0, 0.2156, 0.25], ["Pt", "8e", 0.2089, 0, 0], ["Ge", "8f", 0, 0.3061, 0.5845]], "relaxed_in": "r²SCAN", "starting_structure": "a calculated one, made by putting other elements into a structure from the Materials Project or the Crystallography Open Database and relaxing it with the learned potential PET-OMat"}, "ground_state": {"method": "r²SCAN", "program": "our DFT code", "energy_above_hull_meV_per_atom": 20, "magnetic_order": "none"}, "notes_on_the_results": {"notes": ["Within 1.5 eV of the Fermi level the density of states, per eV and atom and averaged over about 0.1 eV, is highest (0.53) at −1.40 eV. Within 1.5 eV of the Fermi level it is lowest (0.23) at +0.10 eV.", "The remaining notes are on the crystal's structure and ground state.", "The crystal lies 20 meV per atom above another structure of this formula, one from OQMD in space group C2/c."]}, "run_times": {"this_property": ["Our DFT code, r²SCAN single point with density of states, 2 runs (10 atoms, 192 k-points, 1,350-point k-mesh for the density of states): 28 to 29 s each on 16 vCPUs (AMD EPYC).", "Of these, the runs added for the analysis of the shells (methods run: r²SCAN) used 7.7 vCPU-minutes.", "Of these, the runs added for the analysis of the Fermi level (methods run: r²SCAN) used 7.5 vCPU-minutes.", "A calculation may also rest on runs that weren't added for it."]}}